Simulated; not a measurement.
{"formula": "Ba3YIn4", "space_group": "P4/mmm", "property": "relaxed structure and formation energy", "method": {"name": "r²SCAN", "program": "dft", "known_error": "On alloys and other crystals with few anions or none in our tests, it missed measured formation enthalpies by 0.05 eV per atom and volumes by 1.5% on average. Its competing phases and elements may have used any of our builds. Put on one zero, their energies agreed within 0.13 meV per atom in nine of ten, but about one magnetic run in fifty ended in another state."}, "notes": ["A learned potential took the relaxation's first steps, and DFT finished it. No distortion of lower symmetry was looked for, except any that an order of spins or orbitals brings, so the crystal may be unstable against one.", "The hull is built from a list of measured and predicted phases of these elements, in the same method. Most of those were relaxed by a learned potential and then loosely by DFT, which in a few left the potential's cell as it was.", "In our tests the cohesive energies of 22 transition metals missed by 0.4 eV per atom on average, and a compound carries its elements' errors in proportion.", "The states at the Fermi level are averaged over about 0.1 eV.", "A label such as Ba1 counts that element's sites, in the structure's order.", "Our list of phases has no other structure of this formula, so none was compared."], "caution": "Some of these results are doubtful; see the notes after them.", "values": {"formation_energy_eV_per_atom": -0.535, "energy_above_hull_meV_per_atom": 56, "cohesive_energy_eV_per_atom": 3.01, "band_gap_eV": 0.0, "states_at_fermi_level_per_eV_per_atom": 0.61, "unenhanced_sommerfeld_coefficient_mJ_per_K2_per_mol_of_atoms": 1.44, "density_g_per_cm3": 5.66, "volume_Å3_per_atom": 35.23, "magnetic_order": "antiferromagnetic", "kind_of_order_is_decided_in_this_method": false, "net_moment_μB_per_formula_unit": 0.0, "dimensions_of_bonding": 3, "is_polar": false, "nearest_neighbours_Å": {"In–In": 3.21, "Y–In": 3.29, "Ba–In": 3.64}, "neighbours": {"Ba1": "8 In at 3.64 Å and 4 Ba at 4.07 Å", "Ba2": "8 In (4 at 3.69 and 4 at 3.74 Å), 1 Y at 3.99 Å and 4 Ba at 4.07 Å", "Y": "8 In at 3.29 Å and 2 Ba at 3.99 Å", "In1": "8 Ba (4 at 3.64 and 4 at 3.69 Å)", "In2": "1 In at 3.21 Å, 4 Y at 3.29 Å and 4 Ba at 3.74 Å"}, "lowest_mixture_of_other_formulas": [{"formula": "BaIn", "space_group": "Cmcm", "share_of_atoms": 0.667, "formation_energy_eV_per_atom": -0.579, "structure_is_from": "the Materials Project"}, {"formula": "Y3In2", "space_group": "I4/mcm", "share_of_atoms": 0.208, "formation_energy_eV_per_atom": -0.592, "structure_is_by_analogy": true}, {"formula": "BaIn2", "space_group": "Imma", "share_of_atoms": 0.125, "formation_energy_eV_per_atom": -0.655, "structure_is_from": "the Materials Project"}], "energy_above_that_mixture_meV_per_atom": 56}, "structure": {"cell": {"a": 4.067, "c": 17.039}, "sites": [["Ba", "1a", 0, 0, 0], ["Ba", "2g", 0, 0, 0.2659], ["Y", "1b", 0, 0, 0.5], ["In", "2h", 0.5, 0.5, 0.1305], ["In", "2h", 0.5, 0.5, 0.4059]], "relaxed_in": "r²SCAN", "before_relaxation": {"source": "a calculated one from the Alexandria database", "space_group": "P4/mmm", "cell": {"a": 4.088, "c": 17.021}, "sites": [["Ba", "1a", 0, 0, 0], ["Ba", "2g", 0, 0, 0.2644], ["Y", "1b", 0, 0, 0.5], ["In", "2h", 0.5, 0.5, 0.1294], ["In", "2h", 0.5, 0.5, 0.4043]]}}, "notes_on_the_results": {"notes": ["The formation energy is relative to bcc Ba, hcp Y (ferromagnetic in r²SCAN, unlike the real metal; the moments lower that metal by about 40 meV per Y atom) and tetragonal In.", "The magnetic order is undecided, since the lowest states are too close to rank with confidence. Only some starts reach its moments, and DFT often gives such a metal moments that the real one lacks, so this one's may not be real."]}, "run_times": {"relaxation_and_ground_state": ["The learned potential PET-MAD, first guess at the structure, which DFT may not use (8 atoms): 11 s on 4 vCPUs (AMD EPYC).", "r²SCAN single point, 10 runs: from 10 s (8 atoms, 128 k-points, light settings) to 62 s (16 atoms, 64 k-points, spin-polarised, light settings) on 4 vCPUs (AMD EPYC), summing to 4.5 min.", "r²SCAN single point, 8 runs (16 atoms, spin-polarised, light settings): from 12 s (81 k-points) to 39 s (98 k-points) on 16 vCPUs (AMD EPYC), summing to 3.1 min.", "r²SCAN relaxation, 6 runs: from 17 s (8 atoms, 243 k-points, spin-polarised, 3 steps) to 1.7 min (16 atoms, 144 k-points, spin-polarised, 7 steps) on 16 vCPUs, summing to 4.5 min.", "r²SCAN single point with band energies (16 atoms, 144 k-points, bands at 62 k-points, spin-polarised): 53 s on 16 vCPUs (AMD EPYC).", "Together these used 2.6 vCPU-hours."]}}